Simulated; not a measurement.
{"step": "AlH(iPr-amd)* → AlH* + iPr-amd*", "abbreviations": {"iPr-amd": "N,N'-diisopropylacetamidinate, C8H17N2"}, "face": "η₂-CuAl(001)", "about": "Part of a network of reactions for the thermal atomic layer deposition of CuAl on itself. The slab was cut from the crystal at rev-vdW-DF2's lattice (a = 12.064, b = 4.085, c = 6.914 Å), and is 11.3 Å thick, with its lowest 70% of atoms held and Al and Cu outermost. That cell is monoclinic, with β = 124.9°. In rev-vdW-DF2 it had the lowest surface energy of 43 endings of 6 low-index faces that aren't polar, each in its smallest cell, at chemical potentials midway between those of the film's equilibria with its two neighbouring solids. In rev-vdW-DF2's tests of this slab with Cl, CO and an adatom, a finer k-mesh than the energies' moved an energy of adsorption by up to 0.02 eV (1.6%), a wider cell (where the site was the same) by 0.01 eV (1.1%), and more held layers by 0.05 eV (3.6%), where the percentages are of those energies' mean size. The film is taken to be this form of the crystal, though it may grow in another, or be amorphous.", "method": "Plane-wave PAW DFT in our DFT code. rev-vdW-DF2 made the structures and vibrations, from starts that learned potentials proposed, and r²SCAN+rVV10, optB88-vdW and RPBE are single points on those structures. optB88-vdW is close kin to rev-vdW-DF2, so their agreement shows little, and RPBE has no dispersion, so it binds large fragments too weakly. A star marks what is adsorbed. Each fragment is alone in its cell on a clean face, where a film that grows is crowded and rough. Energies are electronic, with no zero-point energy unless they say so. The slab is Al72Cu66, with its lowest 96 atoms held, in a cell of 1.48 nm² by 30 Å, with a dipole correction. Its k-mesh is 2×2 shifted for structures and 3×3 shifted for energies, which are extrapolated from a Gaussian smearing of 0.2 eV. Each energy had a search for lower electronic states. rev-vdW-DF2's also tested for a magnet, and the other methods have spin only where it found one. Wavenumbers are with the slab held still, so by the reduced mass the stretch of a bond to one of its atoms is too low, by up to about half where that atom is much the lighter. Reactants and products are each at their lowest found, and apart, from runs that aren't among those timed here. Atoms count as bonded within 1.22 times the sum of their covalent radii plus 0.1 Å, and hollows of different stacking aren't told apart.", "search": "The learned potential PET-MAD began 32 scans, and refined the lowest, which it also tried at 24 other places. Another learned potential climbed from 32 copies of the lowest tops. A second search began from a low pose of AlH(iPr-amd)* that DFT had relaxed. DFT tried 3 of the lowest paths, and a lower one may exist. Moves between sites and conformers are taken to be faster than the step. One calculator jumped between all these structures, which is the likely cause of any warning on its trajectory's energy.", "known_errors": ["Against 15 barriers of small molecules on Ru, Rh, Ir and NiAl, derived from measurements (three are those of functionals that match molecular beams, one of them RPBE), the mean absolute error was 0.41 eV (46% of the mean size) in rev-vdW-DF2, 0.50 (55%) in r²SCAN+rVV10, 0.35 (39%) in optB88-vdW and 0.16 (18%) in RPBE. On average rev-vdW-DF2 put the 7 from the gas 0.56 eV (77%) too low, the 5 splittings on the surface 0.29 eV (31%) too low and the 3 recombinations 0.28 eV (22%) too high. In rev-vdW-DF2, 29 differences between them of over 0.2 eV (0.87 on average) were 58% off, and 86% had the right sign. So rev-vdW-DF2 missed our pass mark (0.2 eV and 25%, with differences under 50% off and 85% right in sign). RPBE met it. Trends between faces are barely tested. No measured case had a halogen, a precursor or a large ligand, or was on Mo or a silicide.", "In all 26 whole reactions that were checked against tabulated enthalpies (of metal halides, carbonyls and RuO₄), all four methods put the way from the gaseous precursor to the film too far uphill, by a mean 1.6 to 1.9 eV a molecule (47% to 57% of the mean size). Their spread doesn't show this error, and how it's shared among the steps is unknown.", "A random 162 steps were searched again on PET-MAD alone, about three times as hard and from another seed. In rev-vdW-DF2 its top was over 0.1 eV lower (about 14% of a typical barrier) in 24, and that much higher in 11. Only 10 of the lower ones were converged saddles that lead to the products, and those were at most 0.5 eV lower.", "As a test of the program alone, VASP made r²SCAN+rVV10 single points on the same structures for 1099 steps of smaller fragments without spin. Its barriers differed from our DFT code's by a mean 0.004 eV (0.6% of their mean size), and by at most 0.03."], "outcome": "The top is a saddle that was converged on DFT's forces, with a negative curvature along its mode. DFT relaxations from its two sides gave the structures before and after it. Those could stop at 0.05 eV/Å, so either may be a shelf and no true minimum.", "top_above_the_reactants_eV": {"rev-vdW-DF2": 0.95, "r²SCAN+rVV10": 1.09, "optB88-vdW": 1.01, "RPBE": 0.76, "range": "0.33 eV, 35% of their mean size (0.14 eV without RPBE)"}, "reaction_energy_eV": {"rev-vdW-DF2": 0.08, "r²SCAN+rVV10": 0.17, "optB88-vdW": 0.11, "RPBE": -0.37, "range": "0.54 eV, 296% of their mean size (0.09 eV without RPBE)", "signs": "differ, but only by RPBE's"}, "rates": {"about": "By transition-state theory, at kT/h over the highest in free energy of the top and the two sides, with no tunnelling, diffusion or count of equivalent paths. Where two fragments meet, a constant is per site, and is to be multiplied by both coverages. The adsorbate's atoms vibrate harmonically on a rigid slab, with imaginary modes and those under 50 cm⁻¹ raised to that, which understates the entropy of what is loosely bound.", "°C": [200, 300, 400], "forward": {"rev-vdW-DF2_zero_point_change_to_the_top_eV": 0.01, "rev-vdW-DF2_prefactor_over_the_top_at_300_°C_per_s": "1.6e+14", "log10_rate_constant_per_s": {"rev-vdW-DF2": [3.9, 5.7, 7.0], "r²SCAN+rVV10": [2.4, 4.5, 6.0], "optB88-vdW": [3.3, 5.2, 6.6], "RPBE": [5.9, 7.4, 8.5], "range": [3.5, 2.9, 2.5], "range_without_RPBE": [1.5, 1.2, 1.0]}}, "backward": {"rev-vdW-DF2_zero_point_change_to_the_top_eV": -0.02, "rev-vdW-DF2_prefactor_over_the_top_at_300_°C_per_s": "2.9e+12", "log10_rate_constant_per_s": {"rev-vdW-DF2": [3.4, 5.0, 6.1], "r²SCAN+rVV10": [2.8, 4.5, 5.7], "optB88-vdW": [3.1, 4.8, 5.9], "RPBE": [0.6, 2.7, 4.1], "range": [2.8, 2.3, 2.0], "range_without_RPBE": [0.6, 0.5, 0.4]}}}, "in_rev-vdW-DF2": {"apart": {"AlH(iPr-amd)*": "Al to 2 Al and 1 Cu; C to 1 Al; N to 1 Al (×2)", "AlH*": "Al to 3 Al and 2 Cu; H to 1 Al", "iPr-amd*": "N to 1 Al (×2)"}, "along_the_path": {"before": {"eV_against_the_top_on_the_structures_mesh": -0.11, "parting_Al1–N18_Å": 2.02, "bonded": "Al to 2 Al and 2 Cu; N to 1 Al (×2); H to 1 Al"}, "top": {"eV_against_the_top_on_the_structures_mesh": 0.0, "parting_Al1–N18_Å": 2.54, "bonded": "Al to 2 Al and 1 Cu; N to 1 Al (×2); H to 1 Al"}, "after": {"eV_against_the_top_on_the_structures_mesh": -0.25, "parting_Al1–N18_Å": 4.19, "bonded": "Al to 2 Al and 1 Cu; N to 1 Al (×2); H to 1 Al"}}, "at_the_top": {"bonds_to_the_slab_Å": {"Al1–Cu(s)": [2.43], "Al1–Al(s)": [2.73, 3.17], "N7–Al(s)": [2.01], "N18–Al(s)": [2.05], "H29–Al(s)": [1.72]}, "own_bonds_Å": {"C2–C6": 1.5, "C6–N7": 1.33, "N7–C8": 1.5, "C8–C10": 1.53, "C8–C14": 1.53, "C6–N18": 1.37, "N18–C19": 1.51, "C19–C21": 1.53, "C19–C25": 1.54, "Al1–H29": 1.8}, "bader_charge_e": -0.95, "bader_charges_e": {"Al1": 0.96, "C2": 0.02, "C6": 0.96, "N7": -1.35, "C8": 0.29, "C10": 0.01, "C14": 0.02, "N18": -1.35, "C19": 0.28, "C21": 0.01, "C25": 0.01}, "work_function_eV": {"clean": 4.1, "with_it": 3.25}, "d_band_centre_of_the_bonded_atoms_when_clean_eV": -3.42, "largest_move_of_a_slab_atom_Å": 0.48, "wavenumbers_cm-1": "81i 53 62 68 81 90 130 139 143 149 155 172 186 192 207 211 236 262 266 313 327 408 409 422 440 473 542 561 568 690 743 792 860 891 907 909 931 933 988 994 1011 1098 1104 1109 1120 1141 1145 1154 1281 1294 1301 1313 1341 1348 1351 1359 1370 1371 1407 1413 1417 1427 1431 1435 1437 1442 1443 1453 1470 1489 2767 2851 2921 2935 2941 2941 2946 2978 2998 3000 3008 3010 3011 3014 3016 3092 3133", "structure_Å": "Al1 0.00 0.00 2.10; C2 1.74 3.10 4.04; H3 0.89 3.50 4.59; H4 2.26 2.39 4.67; H5 2.43 3.93 3.82; C6 1.32 2.49 2.72; N7 0.26 2.95 2.07; C8 -0.72 3.88 2.72; H9 -1.44 4.08 1.89; C10 -0.21 5.27 3.12; H11 0.51 5.66 2.39; H12 -1.07 5.97 3.12; H13 0.25 5.32 4.11; C14 -1.57 3.19 3.79; H15 -1.00 2.93 4.70; H16 -2.39 3.87 4.09; H17 -2.02 2.27 3.39; N18 2.07 1.48 2.17; C19 3.16 0.80 2.97; H20 3.58 0.09 2.23; C21 2.69 -0.08 4.13; H22 2.23 0.48 4.96; H23 1.96 -0.83 3.79; H24 3.56 -0.62 4.53; C25 4.35 1.70 3.39; H26 4.48 2.53 2.69; H27 5.27 1.10 3.36; H28 4.24 2.10 4.40; H29 1.24 -1.21 1.62; Al(s) 0.84 -1.47 -0.04; Al(s) -0.37 2.52 0.22; Cu(s) -1.25 0.11 0.02; Al(s) 2.80 1.53 0.26"}}, "notes": ["Whatever has over nine atoms other than H is in a wider cell than the rest. Each energy is taken against its own cell's clean slab."], "run_times": ["a search for a fragment's poses with the learned potential PET-MAD (167 atoms): 2,280 s on 16 vCPUs (Intel Xeon).", "a search for a step's saddles with the learned potential PET-MAD, 2 runs (167 atoms): 2,767 to 4,867 s each on 16 vCPUs (AMD EPYC).", "rev-vdW-DF2 search for a saddle and its ends in our DFT code, with the learned potential PET-MAD choosing the steps, 3 runs (167 atoms): 980 to 2,446 s each on 16 vCPUs (AMD EPYC, Intel Xeon).", "rev-vdW-DF2 relaxation of a slab in our DFT code (138 atoms): 83 s on 16 vCPUs (AMD EPYC).", "rev-vdW-DF2 single point on a slab in our DFT code, with a search for lower electronic states, 2 runs (138 atoms): 58 to 892 s each on 16 vCPUs (AMD EPYC, Intel Xeon).", "r²SCAN+rVV10 single point on a slab in our DFT code, with a search for lower electronic states, 2 runs (138 to 167 atoms): 311 to 555 s each on 16 vCPUs (AMD EPYC, Intel Xeon).", "optB88-vdW single point on a slab in our DFT code, with a search for lower electronic states, 2 runs (138 to 167 atoms): 91 to 238 s each on 16 vCPUs (AMD EPYC, Intel Xeon).", "RPBE single point on a slab in our DFT code, with a search for lower electronic states, 2 runs (138 to 167 atoms): 132 to 166 s each on 16 vCPUs (Intel Xeon).", "searches for saddles and their ends with a learned potential, and not DFT (167 atoms): 17 s on one shared H100.", "a run of our DFT code that needed more memory (167 atoms): 773 s on 16 vCPUs (AMD EPYC).", "rev-vdW-DF2 single point on a slab in our DFT code, with a search for lower electronic states (167 atoms): 612 s on 32 vCPUs (Intel Xeon).", "rev-vdW-DF2 force constants of an adsorbate by finite differences in our DFT code, 5 runs (167 atoms): 1,177 to 2,855 s each on 16 vCPUs (AMD EPYC, Intel Xeon)."]}